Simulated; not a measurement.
{"formula": "Bi4Po2O9Br2", "space_group": "P4mm", "property": "effective masses", "method": {"name": "r²SCAN+rVV10 without spin–orbit coupling or phonons, as the bare bands' conductivity masses, averaged over each edge's carriers at 300 K", "program": "The DFT code and BoltzTraP2 26.3.1", "known_error": "Without spin–orbit coupling, masses in compounds of Tl, Pb, Bi, Po or At can be far off, and in our tests on two lead chalcogenides were about four times the measured ones or more."}, "notes": ["A carrier's mass is the harmonic mean over directions.", "The distance to the next band is the least at one k-point, among the states within 0.1 eV of the edge.", "Spin–orbit coupling on its heavy atoms can change the masses markedly.", "Coordinates of k are in the reciprocal axes of the conventional cell.", "The remaining notes are on the crystal's structure and ground state.", "Nearly all the compounds of Po from which the hull is built are copies of like elements' compounds, so a missing competing phase is likelier than usual.", "Without spin–orbit coupling, the gap in r²SCAN+rVV10 of a compound of Pb, Bi or Po can be far wider than the real one, as it is in PbTe and Bi₂Te₃.", "With spin–orbit coupling a gap in r²SCAN+rVV10 is usually too narrow, so it needn't be nearer the real one than the gap without."], "values": {"electron_mass_mₑ": 0.25, "electron_masses_by_direction_mₑ": {"in the ab plane": 0.27, "along c": 0.22}, "electron_density_of_states_mass_mₑ": 0.25, "effective_density_of_conduction_states_at_300_K_per_cm3": 3.1e+18, "conduction_bottom_at": "Γ", "distance_to_the_next_conduction_band_eV": 1.85, "hole_mass_mₑ": 2.8, "hole_masses_by_direction_mₑ": {"in the ab plane": 2.0, "along c": 9.4}, "hole_density_of_states_mass_mₑ": 7.2, "effective_density_of_valence_states_at_300_K_per_cm3": 4.8e+20, "valence_top_at": "near k = (0.32, 0.32, 0.02)", "distance_to_the_next_valence_band_eV": 0.04}, "structure": {"cell": {"a": 5.612, "c": 9.194}, "sites": [["Bi", "1a", 0, 0, 0], ["Bi", "1b", 0.5, 0.5, 0.0264], ["Bi", "2c", 0.5, 0, 0.7521], ["Po", "1a", 0, 0, 0.5045], ["Po", "1b", 0.5, 0.5, 0.4507], ["O", "1a", 0, 0, 0.7211], ["O", "4d", 0.261, 0.261, 0.9014], ["O", "4d", 0.2689, 0.2689, 0.5618], ["Br", "2c", 0.5, 0, 0.236]], "relaxed_in": "r²SCAN+rVV10", "starting_structure": "a guess, made by putting other elements into another crystal's structure, with its cell estimated from like compounds, by learned potentials and a fit to DFT's volumes"}, "ground_state": {"method": "r²SCAN+rVV10", "program": "dft", "energy_above_hull_meV_per_atom": 27, "magnetic_order": "none"}, "run_times": {"this_property": ["r²SCAN+rVV10 single point with band energies, 6 runs (17 atoms, 36 k-points): from 20 s (bands at 30 k-points) to 98 s (bands at 253 k-points) on 16 vCPUs (Intel Xeon), summing to 6.7 min.", "r²SCAN+rVV10 single point with band energies (17 atoms, 36 k-points, bands at 1 k-point): 41 s on 4 vCPUs (Intel Xeon).", "BoltzTraP2, band interpolation and Boltzmann transport (17 atoms, 6 bands, 472 irreducible k-points): 12 s on 4 vCPUs (AMD EPYC).", "Together these used 1.8 vCPU-hours."]}}